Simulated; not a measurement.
{"formula": "TlIrF6", "space_group": "R-3m", "property": "relaxed structure and formation energy", "method": {"name": "r²SCAN", "program": "dft", "known_error": "On oxides and halides in our tests, it missed measured formation enthalpies by 0.07 eV per atom and volumes by 1% on average. Its competing phases and elements may have used any of our builds. Put on one zero, their energies agreed within 0.13 meV per atom in nine of ten, but about one magnetic run in fifty ended in another state."}, "notes": ["The values with spin–orbit coupling rest on a further run, with no atom moved and the spins started along c. All the others leave it out.", "In our tests the cohesive energies of 22 transition metals missed by 0.4 eV per atom on average, and a compound carries its elements' errors in proportion.", "Without spin–orbit coupling, which lowers free atoms of Tl, Pb, Bi and Po, the cohesive energy is too high.", "The formation energy is relative to hcp Tl, fcc Ir and F₂ molecules.", "Its gap is called direct or indirect in the zone of the magnetic cell, which is twice as large as the crystal's primitive cell and folds its bands.", "Its two gaps alone don't show whether spin–orbit coupling has inverted the bands.", "The magnetic orders were compared without spin–orbit coupling, which is strong on Ir, and can change which is lowest.", "r²SCAN can choose the wrong magnetic order, or give one to a crystal that really has none."], "caution": "Some of these results are doubtful; see the notes after them.", "values": {"formation_energy_eV_per_atom": -1.834, "energy_above_hull_meV_per_atom": 7, "cohesive_energy_eV_per_atom": 3.64, "band_gap_eV": 0.24, "gap_is_direct": false, "least_direct_gap_eV": 0.3, "density_g_per_cm3": 6.55, "volume_Å3_per_atom": 16.19, "magnetic_order": "antiferromagnetic", "kind_of_order_is_decided_in_this_method": true, "net_moment_μB_per_formula_unit": 0.0, "formation_energy_with_spin_orbit_eV_per_atom": -1.837, "band_gap_with_spin_orbit_eV": 0.34, "dimensions_of_bonding": 3, "is_polar": false, "nearest_neighbours_Å": {"Ir–F": 1.89, "Tl–F": 2.93}, "neighbours": {"Tl": "12 F (6 at 2.93 and 6 at 3.06 Å)", "Ir": "6 F at 1.89 Å [IrF₆ octahedron]", "F": "1 Ir at 1.89 Å and 2 Tl at 2.93 and 3.06 Å"}, "shortest_distances_of_other_pairs_Å": {"Tl–Ir": 3.78}, "lowest_mixture_of_other_formulas": [{"formula": "TlIr2F11", "space_group": "Ibam", "share_of_atoms": 0.656, "formation_energy_eV_per_atom": -1.721, "structure_is_from": "Alexandria"}, {"formula": "Tl2IrF6", "space_group": "P-3m1", "share_of_atoms": 0.281, "formation_energy_eV_per_atom": -1.897, "structure_is_from": "OQMD"}, {"formula": "TlF3", "space_group": "Pnma", "share_of_atoms": 0.062, "formation_energy_eV_per_atom": -2.006, "structure_is_from": "the Materials Project"}], "energy_above_that_mixture_meV_per_atom": -46}, "structure": {"cell": {"a": 7.703, "c": 7.561}, "sites": [["Tl", "3a", 0, 0, 0], ["Ir", "3b", 0, 0, 0.5], ["F", "18h", 0.1138, 0.8862, 0.6492]], "relaxed_in": "r²SCAN", "before_relaxation": {"source": "a calculated one, made by putting other elements into a structure from the Materials Project or the Crystallography Open Database and relaxing it with the learned potential PET-OMat", "space_group": "R-3m", "cell": {"a": 7.915, "c": 7.822}, "sites": [["Tl", "3a", 0, 0, 0], ["Ir", "3b", 0, 0, 0.5], ["F", "18h", 0.1124, 0.8876, 0.646]]}}, "notes_on_the_results": {"notes": ["DFT reaches this structure both by itself and after a learned potential has taken the relaxation's first steps. No distortion of lower symmetry was looked for, except any that an order of spins or orbitals brings, so the crystal may be unstable against one.", "The hull is built from a list of measured and predicted phases of these elements, in the same method. Most of those were relaxed by a learned potential and then loosely by DFT, which in a few left the potential's cell as it was. Where a further search of such a phase's structure and magnetic order ended lower and lowers the hull, that result counts.", "Through its 12 F, Tl shares faces with 2 Ir, edges with 6 Tl, and corners with 6 Ir. Through its 6 F, Ir shares faces with 2 Tl, and corners with 6 Tl.", "The crystal lies 7 meV per atom above another structure of this formula, one built by analogy with a form of KRhF₆, in space group R-3. That structure has a formation energy of −1.841 eV per atom and 15.5 Å³ per atom, and is listed with 8 atoms in its primitive cell. On its own mesh of k-points, that structure's gap is 0.4 eV in r²SCAN (a full calculation may find another magnetic order, and a gap that differs by about 1 eV).", "In its magnetic order, a distortion strains the crystal by up to 1.6% and shifts atoms by up to 0.03 Å, which is averaged out in the structure that is given.", "Without a U, the gap in r²SCAN of a compound with moments on an open d shell can be several times too narrow."]}, "run_times": {"relaxation_and_ground_state": ["r²SCAN single point, 2 runs (8 atoms, spin-polarised): 19 s (100 k-points) and 19 s (80 k-points) on 4 vCPUs (Intel Xeon).", "r²SCAN relaxation (8 atoms, 320 k-points, spin-polarised, 10 steps): 26 s on 16 vCPUs (AMD EPYC).", "r²SCAN relaxation (8 atoms, 80 k-points, spin-polarised, 4 steps): 32 s on 4 vCPUs (Intel Xeon).", "r²SCAN single point, 11 runs: from 7 s (8 atoms, 100 k-points, light settings) to 27 s (8 atoms, 432 k-points, spin-polarised) on 4 vCPUs (Intel Xeon), summing to 3.4 min.", "r²SCAN relaxation, 5 runs (spin-polarised): from 6 s (8 atoms, 500 k-points, 2 steps) to 61 s (16 atoms, 84 k-points, 19 steps) on 16 vCPUs, summing to 2.4 min.", "r²SCAN single point with band energies, 4 runs (16 atoms, spin-polarised): from 13 s (48 k-points, bands at 14 k-points) to 47 s (250 k-points, bands at 35 k-points) on 16 vCPUs (Intel Xeon), summing to 1.9 min.", "r²SCAN+SOC single point with band energies, 2 runs (16 atoms, 48 k-points): 35 s (with a search for the band edges over many further k-points) and 44 s (bands at 14 k-points) on 16 vCPUs (Intel Xeon).", "Together these used 1.9 vCPU-hours."]}}